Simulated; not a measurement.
{"formula": "Li7RhO6", "space_group": "R3", "property": "magnetocrystalline anisotropy and orbital moments", "method": {"name": "r²SCAN with spin–orbit coupling, by second variation with a local stand-in for r²SCAN's exchange–correlation kernel in the spins' response", "program": "dft", "known_error": "On 20 ferromagnetic metals in our tests, given their measured structures and orders, it had the measured easy direction for 15 and the anisotropy constant within a factor of two for 10, but another order can reverse its sign."}, "notes": ["These values belong to the calculated collinear order, which may well not be the real one, and another order would have others.", "The finest k-mesh has 2,744 points, with 78 empty bands and a smearing of 0.1 eV.", "An element's sites are numbered as they come in the structure.", "The remaining notes are on the crystal's structure and ground state.", "Without a U, r²SCAN can turn an insulating oxide or halide with moments into a metal.", "r²SCAN can give a metal moments that are too large, or that the real one lacks, and can choose the wrong order."], "caution": "The crystal's structure or ground state is in some doubt; see the notes after the results.", "values": {"anisotropy_constant_MJ_per_m3": null}, "structure": {"cell": {"a": 5.51, "c": 14.059}, "sites": [["Li", "3a", 0, 0, 0], ["Li", "9b", 0.0099, 0.7251, 0.5689], ["Li", "9b", 0.0112, 0.3859, 0.4552], ["Rh", "3a", 0, 0, 0.3456], ["O", "9b", 0.046, 0.6729, 0.0931], ["O", "9b", 0.0527, 0.3515, 0.9312]], "relaxed_in": "r²SCAN", "starting_structure": "a calculated one from the Alexandria database"}, "ground_state": {"method": "r²SCAN", "program": "dft", "energy_above_hull_meV_per_atom": 42, "magnetic_order": "ferromagnetic"}, "notes_on_the_results": {"notes": ["None of the figures below is given as a value, since it is an oxide or a halide that comes out as a metal, which is often false and then spoils the anisotropy.", "Spin–orbit coupling is added to the collinear state by second variation. In r²SCAN the spin moments within atomic spheres are Rh 0.89, O1 0.14, O2 0.13 μB. The net spin moment gives μ₀M = 0.19 T.", "The easy axis comes out as c. Spins at right angles to it, along a, cost 1.48 meV per magnetic atom more, so K = 1.92 MJ/m³, to within about 0.21 from the k-points and their smearing.", "Orbital moments within atomic spheres, in second variation, with the spins along c and then along a, and positive where parallel to the atom's spin: Rh 0.135 and 0.117; O1 0.010 and 0.009; O2 0.008 and 0.008 μB.", "The remaining notes are on the crystal's structure and ground state.", "The Rh ions lie on a symmetry axis and, by a rough count from the net moment, may have their d level partly filled. Uniform strains that split it led to no clearly lower state, but no run started from a Jahn–Teller distortion that alternates from ion to ion. So r²SCAN could have missed a gap that needs such a distortion, or an order of the orbitals or charges.", "The ground state's Fermi level lies about 0.5 eV below a gap of about 2.0 eV, with 2 holes between them for every 14 atoms.", "The ground state leaves out spin–orbit coupling, which is strong on Rh, and can change or remove the moments, and with them the order and any gap."]}, "run_times": {"this_property": ["r²SCAN single point with force-theorem magnetic anisotropy, 2 runs (14 atoms, 7×7×7 k-mesh, spin-polarised): 47 s and 2.8 min (14×14×14 k-mesh for the non-self-consistent bands) on 16 vCPUs (Intel Xeon).", "pymatgen, Ewald sums of magnetic dipoles: 1 s on 4 vCPUs (AMD EPYC).", "Together these used 58 vCPU-minutes."]}}